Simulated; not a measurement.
{"formula": "SrZnSbBr", "space_group": "R-3m", "property": "electric field gradients and quadrupole couplings", "method": {"name": "r²SCAN+rVV10", "program": "dft", "known_error": "In our tests on 74 crystals, 83 quadrupole couplings of various elements lay typically 10% from the measured ones, and within 25% four times in five, though small ones can be far off."}, "notes": ["The gradients are for atoms at rest. Vzz is the tensor's principal value of largest size. A coupling is the size of eQVzz/h, for the isotope's tabulated quadrupole moment Q (Stone, IAEA, INDC(NDS)-0833, 2021).", "Spin–orbit coupling is left out, which can move the gradients at and beside Sb. In our tests it moved some heavy elements' by next to nothing, and Bi's in Bi₂Se₃ by over half.", "The remaining notes are on the crystal's structure and ground state.", "The ground state's two gaps alone don't show whether spin–orbit coupling has inverted the bands.", "With spin–orbit coupling a gap in r²SCAN+rVV10 is usually too narrow, unless the bands are inverted, so it needn't be nearer the real one than the gap without."], "caution": "The crystal's structure or ground state is in some doubt; see the notes after the results.", "values": {"sites": {"Sr": {"Vzz_1e21_V_per_m2": 1.25, "asymmetry": 0.0, "isotope": "87Sr", "quadrupole_coupling_size_MHz": 9.19, "highest_NQR_line_MHz": 1.53}, "Zn": {"Vzz_1e21_V_per_m2": 1.03, "asymmetry": 0.0, "isotope": "67Zn", "quadrupole_coupling_size_MHz": 3.05, "highest_NQR_line_MHz": 0.916}, "Sb": {"Vzz_1e21_V_per_m2": -6.72, "asymmetry": 0.0, "isotope": "121Sb", "quadrupole_coupling_size_MHz": 88.2, "highest_NQR_line_MHz": 26.5}, "Br": {"Vzz_1e21_V_per_m2": -1.99, "asymmetry": 0.0, "Vzz_axis": "along c", "isotope": "79Br", "quadrupole_coupling_size_MHz": 14.8, "highest_NQR_line_MHz": 7.42}}}, "structure": {"cell": {"a": 4.502, "c": 41.203}, "sites": [["Sr", "6c", 0, 0, 0.0936], ["Zn", "6c", 0, 0, 0.3086], ["Sb", "6c", 0, 0, 0.3761], ["Br", "6c", 0, 0, 0.2018]], "relaxed_in": "r²SCAN+rVV10", "starting_structure": "a calculated one from the Alexandria database"}, "ground_state": {"method": "r²SCAN+rVV10", "program": "dft", "energy_above_hull_meV_per_atom": 28, "magnetic_order": "none"}, "notes_on_the_results": {"notes": ["By Löwdin's projections, Br's p orbital along the axis of Vzz holds 1.82 electrons, and the two across it 1.80 each on average. These counts move charge from anions to cations, so they compare only between sites with like neighbours, and to about 0.03 electron. In our tests an imbalance of under 0.2 electron followed the gradient poorly.", "The remaining notes are on the crystal's structure and ground state.", "In r²SCAN+rVV10, a gap as narrow as this crystal's is often half the real one, or less."]}, "run_times": {"this_property": ["r²SCAN+rVV10 single point with electric field gradients (8 atoms, 169 k-points): 24 s on 4 vCPUs (Intel Xeon).", "r²SCAN+rVV10 single point (8 atoms, 169 k-points): 29 s on 4 vCPUs (Intel Xeon).", "Together these used 3.5 vCPU-minutes."]}}